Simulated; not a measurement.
{"formula": "CoAl2O4", "space_group": "P3m1", "property": "band gap and magnetic moments under pressure", "method": {"name": "r²SCAN+U (U = 2.3 eV on Co), from cells of slightly less and more volume with the shape and atoms relaxed, at 0 K", "program": "dft", "known_error": "In our tests of r²SCAN on nine mostly stiff crystals without moments, the gap's dE/d ln V was on average 1.0 eV from the measured one and its dE/dP 7 meV per GPa, though a soft crystal's error per GPa can be many times that, and those tests say nothing of a magnet's slopes."}, "notes": ["The remaining notes are on the crystal's structure and ground state.", "In our tests on oxides, the gap in r²SCAN with a U missed measured ones by 0.5 eV on average, and was about as often too wide as too narrow.", "r²SCAN+U can choose the wrong magnetic order, or give one to a crystal that really has none."], "caution": "Some of these results are doubtful; see the notes after them.", "values": {"gap_slope_with_pressure_meV_per_GPa": -12.6, "gap_slope_with_log_volume_eV": 2.66, "least_direct_gap_slope_with_log_volume_eV": 0.76, "log_moment_slope_with_log_volume": 0.05, "hydrostatic_bulk_modulus_GPa": 211}, "structure": {"cell": {"a": 5.727, "c": 14.065}, "sites": [["Co", "1a", 0, 0, 0], ["Co", "1a", 0, 0, 0.2493], ["Co", "1a", 0, 0, 0.6234], ["Co", "1b", "1/3", "2/3", 0.3374], ["Co", "1b", "1/3", "2/3", 0.5817], ["Co", "1c", "2/3", "1/3", 0.9187], ["Al", "1b", "1/3", "2/3", 0.961], ["Al", "1c", "2/3", "1/3", 0.2927], ["Al", "1c", "2/3", "1/3", 0.6701], ["Al", "3d", 0.1684, 0.8316, 0.7937], ["Al", "3d", 0.5001, 0.4999, 0.1268], ["Al", "3d", 0.8353, 0.1647, 0.4577], ["O", "1a", 0, 0, 0.387], ["O", "1a", 0, 0, 0.8575], ["O", "1b", "1/3", "2/3", 0.1958], ["O", "1b", "1/3", "2/3", 0.7239], ["O", "1c", "2/3", "1/3", 0.0575], ["O", "1c", "2/3", "1/3", 0.5406], ["O", "3d", 0.154, 0.846, 0.5283], ["O", "3d", 0.1857, 0.8143, 0.0481], ["O", "3d", 0.4795, 0.5205, 0.8731], ["O", "3d", 0.522, 0.478, 0.381], ["O", "3d", 0.8135, 0.1865, 0.2042], ["O", "3d", 0.8352, 0.1648, 0.7192]], "relaxed_in": "r²SCAN+U (U = 2.3 eV on Co)", "starting_structure": "a calculated one from the Materials Project"}, "ground_state": {"method": "r²SCAN+U", "program": "dft", "energy_above_hull_meV_per_atom": 14, "band_gap_eV": 3.21, "magnetic_order": "ferrimagnetic"}, "notes_on_the_results": {"notes": ["With 2% less and more volume (steps of 0.02 in ln V), and the shape and atoms relaxed, in the same magnetic order, the pressure changes by +4.39 and −4.04 GPa, which is a bulk modulus of 211 GPa. Each 1% of volume changes a by 0.34% and c by 0.33%.", "The r²SCAN+U gap changes by −54 meV when squeezed and by +52 meV when stretched, so dE/d ln V is 2.66 eV and dE/dP is −12.6 meV per GPa.", "The least direct gap changes by −15 meV when squeezed and by +15 meV when stretched, so its dE/d ln V is 0.76 eV and its dE/dP is −3.6 meV per GPa.", "The integral of the spin density's size, which is 0.42 μB per atom, changes by −0.11% when squeezed and by +0.10% when stretched, so d ln m/d ln V is 0.05.", "A slope of under 1 eV in the volume is within the method's error, so even its sign is unsure.", "The remaining notes are on the crystal's structure and ground state.", "The crystal lies 14 meV per atom above another structure of this formula, one from the Materials Project in space group Fd-3m."]}, "run_times": {"this_property": ["r²SCAN+U relaxation in a fixed cell, 7 runs (42 atoms, 96 k-points, spin-polarised): from 57 s (2 steps) to 9.2 min (5 steps) on 16 vCPUs, summing to 30 min.", "r²SCAN+U single point with band energies, 3 runs (42 atoms, 96 k-points, spin-polarised): from 51 s (bands at 39 k-points) to 4.0 min (bands at 33 k-points) on 16 vCPUs, summing to 6.6 min.", "Together these used 9.7 vCPU-hours."]}}